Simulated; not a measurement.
{"formula": "Ba2Ag3AlGe4", "space_group": "P-4m2", "property": "electric field gradients and quadrupole couplings", "method": {"name": "r²SCAN", "program": "dft", "known_error": "In our tests on 74 crystals, 83 quadrupole couplings of various elements lay typically 10% from the measured ones, and within 25% four times in five, though small ones can be far off."}, "notes": ["The gradients are for atoms at rest. Vzz is the tensor's principal value of largest size. A coupling is the size of eQVzz/h, for the isotope's tabulated quadrupole moment Q (Stone, IAEA, INDC(NDS)-0833, 2021). A site's number counts its element's sites in the structure's order."], "caution": "Some of these results are doubtful; see the notes after them.", "values": {"sites": {"Ba": {"Vzz_1e21_V_per_m2": 3.54, "asymmetry": 0.77, "isotope": "137Ba", "quadrupole_coupling_size_MHz": 20.2, "highest_NQR_line_MHz": 11.1}, "Ag1": {"Vzz_1e21_V_per_m2": -2.78, "asymmetry": 0.0}, "Ag2": {"Vzz_1e21_V_per_m2": -3.69, "asymmetry": 0.04}, "Al": {"Vzz_1e21_V_per_m2": -0.96, "asymmetry": 0.0, "Vzz_axis": "along c", "isotope": "27Al", "quadrupole_coupling_size_MHz": 3.39, "highest_NQR_line_MHz": 1.02}, "Ge1": {"Vzz_1e21_V_per_m2": -13.2, "asymmetry": 0.0, "isotope": "73Ge", "quadrupole_coupling_size_MHz": 62.5, "highest_NQR_line_MHz": 10.4}, "Ge2": {"Vzz_1e21_V_per_m2": -12.8, "asymmetry": 0.0, "isotope": "73Ge", "quadrupole_coupling_size_MHz": 60.7, "highest_NQR_line_MHz": 10.1}, "Ge3": {"Vzz_1e21_V_per_m2": -1.56, "asymmetry": 0.93, "isotope": "73Ge", "quadrupole_coupling_size_MHz": 7.39, "highest_NQR_line_MHz": 1.14}}}, "structure": {"cell": {"a": 4.492, "c": 11.349}, "sites": [["Ba", "2g", 0, 0.5, 0.252], ["Ag", "1a", 0, 0, 0], ["Ag", "2g", 0, 0.5, 0.6306], ["Al", "1b", 0.5, 0.5, 0], ["Ge", "1c", 0.5, 0.5, 0.5], ["Ge", "1d", 0, 0, 0.5], ["Ge", "2g", 0, 0.5, 0.8683]], "relaxed_in": "r²SCAN", "starting_structure": "a calculated one from the Alexandria database"}, "ground_state": {"method": "r²SCAN", "program": "dft", "energy_above_hull_meV_per_atom": 67, "magnetic_order": "none"}, "notes_on_the_results": {"notes": ["By Löwdin's projections, Al's p orbital along the axis of Vzz holds 0.67 electrons, and the two across it 0.67 each on average. These counts move charge from anions to cations, so they compare only between sites with like neighbours, and to about 0.03 electron. In our tests an imbalance of under 0.2 electron followed the gradient poorly.", "At Ba, Ag1, Ag2, Ge1, Ge2 and Ge3, a coarser mesh of k-points may change the gradient by up to a quarter, or by 0.04 × 10²¹ V/m² where it is small.", "Where the asymmetry is near 1, Vzz's sign and axis say little."]}, "run_times": {"this_property": ["r²SCAN single point with electric field gradients (10 atoms, 1,620 k-points): 24 s on 16 vCPUs (AMD EPYC).", "r²SCAN single point with electric field gradients (10 atoms, 784 k-points): 49 s on 4 vCPUs (AMD EPYC).", "r²SCAN single point (10 atoms, 384 k-points): 27 s on 4 vCPUs (AMD EPYC).", "Together these used 11 vCPU-minutes."]}}